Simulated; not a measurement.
{"formula": "Rb2PO3F", "space_group": "Pnma", "property": "Bader charges", "method": {"name": "r²SCAN, with Bader's analysis of the density", "program": "our DFT code", "known_error": "In our tests on over 100 crystals, our DFT code's and VASP's mean charges of an element differed by 0.01 e in the median, and by about 0.3 e at most, in perchlorates, where our DFT code's match a calculation with all the electrons."}, "notes": ["A Bader charge is not an oxidation state: in a salt it's usually smaller, and in an alloy it also counts how the atoms share the space.", "Our own script averages the atoms' charges, and gives any maximum of the density on a bond between two like atoms of a non-metal or metalloid to those atoms.", "The remaining notes are on the crystal's structure and ground state.", "The gap in r²SCAN is typically 20 to 30% too narrow, by our tests."], "structure": {"cell": {"a": 7.898, "b": 6.116, "c": 10.511}, "sites": [["Rb", "4c", 0.0037, 0.25, 0.2158], ["Rb", "4c", 0.1713, 0.25, 0.5796], ["P", "4c", 0.2421, 0.25, 0.9158], ["O", "4c", 0.3068, 0.25, 0.0511], ["O", "8d", 0.2251, 0.5417, 0.343], ["F", "4c", 0.0346, 0.25, 0.933]], "relaxed_in": "r²SCAN", "starting_structure": "a measured one from the Crystallography Open Database"}, "values": {"mean_charges_e": {"Rb": 0.89, "P": 3.83, "O": -1.58, "F": -0.87}, "mean_basin_volumes_Å3": {"Rb": 25.9, "P": 3.0, "O": 18.5, "F": 16.7}}, "ground_state": {"method": "r²SCAN", "program": "our DFT code", "energy_above_hull_meV_per_atom": 0, "magnetic_order": "none"}, "run_times": {"this_property": ["Our DFT code, r²SCAN single point with Bader charges (28 atoms, 72 k-points): 17 s on 16 vCPUs (AMD EPYC)."]}}